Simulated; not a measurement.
{"formula": "BaLaSn3", "space_group": "Cmcm", "property": "Bader charges", "method": {"name": "r²SCAN, with Bader's analysis of the density", "program": "our DFT code", "known_error": "In our tests on over 100 crystals, our DFT code's and VASP's mean charges of an element differed by 0.01 e in the median, and by about 0.3 e at most, in perchlorates, where our DFT code's match a calculation with all the electrons."}, "notes": ["Sites are numbered by element in the order of the structure's list, and are given only where an element's atoms differ by 0.05 e or more.", "A Bader charge is not an oxidation state: in a salt it's usually smaller, and in an alloy it also counts how the atoms share the space.", "Our own script averages the atoms' charges, and gives any maximum of the density on a bond between two like atoms of a non-metal or metalloid to those atoms.", "Electrons between the atoms, as in an electride, count as an atom's unless the density has a maximum there.", "The values leave out spin–orbit coupling."], "structure": {"cell": {"a": 4.985, "b": 30.456, "c": 4.584}, "sites": [["Ba", "4c", 0, 0.0757, 0.25], ["La", "4c", 0, 0.7983, 0.25], ["Sn", "4c", 0, 0.3719, 0.25], ["Sn", "4c", 0, 0.4727, 0.25], ["Sn", "4c", 0, 0.6905, 0.25]], "relaxed_in": "r²SCAN", "starting_structure": "a calculated one from the Alexandria database"}, "values": {"mean_charges_e": {"Ba": 1.26, "La": 1.39, "Sn": -0.88}, "charges_of_unlike_sites_e": {"Sn1": -0.84, "Sn2": -0.65, "Sn3": -1.16}, "mean_basin_volumes_Å3": {"Ba": 30.5, "La": 27.1, "Sn": 38.8}}, "ground_state": {"method": "r²SCAN", "program": "our DFT code", "energy_above_hull_meV_per_atom": 57, "magnetic_order": "none"}, "run_times": {"this_property": ["Our DFT code, r²SCAN single point with Bader charges (10 atoms, 240 k-points): 55 s on 4 vCPUs (AMD EPYC)."]}}